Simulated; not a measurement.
{"formula": "ErCo4B4", "space_group": "P4_2/nmc", "property": "relaxed structure and formation energy", "method": {"name": "r²SCAN", "program": "our DFT code", "known_error": "On magnetic metals in our tests, it missed measured formation enthalpies by 0.08 eV per atom and volumes by 2% on average. Its competing phases and elements may have used one too. Put on one zero, their energies agreed within 0.13 meV per atom in nine of ten, but about one magnetic run in fifty ended in another state."}, "notes": ["A learned potential took the relaxation's first steps, and DFT finished it. No distortion of lower symmetry was looked for, except any that an order of spins or orbitals brings, so the crystal may be unstable against one.", "The hull is built from a list of measured and predicted phases of these elements, in the same method. Most of those were relaxed by a learned potential and then loosely by DFT, which in a few left the potential's cell as it was.", "The states at the Fermi level are averaged over about 0.1 eV.", "The formation energy is relative to hcp Er (taken without spin, though weak 5d moments would lower it by about 20 meV per atom), ferromagnetic fcc Co (lower in r²SCAN than its usual form) and α-rhombohedral B.", "Er is calculated as trivalent, with its 4f electrons held in the core, so their moment and levels are left out. Its PAW file is pslibrary's, regenerated with an added f projector that was set by agreement with VASP.", "Holding 4f in the core leaves false steps in formation energy from one lanthanide to the next. The energy above the hull mostly cancels these steps. r²SCAN puts the magnetic metals Cr, Fe and Co too low in energy beside many of their compounds, so one that has been made can seem unstable, most of all where that element is among its competing phases. In our tests, the formation energies of CoSb, Co₂P, Zr₂Co, HfCo₂, FeGe, FeSi and Cr₃Si lay about 0.1 to 0.2 eV per atom above measured ones, but those of Pt's alloys with Cr or Fe (CrPt₃, FePt, FePt₃ and Fe₃Pt) lay about as far below. A frozen 4f shell overstates the lanthanides' contraction. In our r²SCAN tests against measured cells, insulators' volumes were typically 2% too large with Pr or Nd and 1 to 2% too small with Dy to Tm, against 0.5% too large with Y, La or Lu.", "r²SCAN can give a metal moments that are too large, or that the real one lacks, and can choose the wrong order."], "caution": "Some of these results are doubtful; see the notes after them.", "values": {"formation_energy_eV_per_atom": -0.452, "energy_above_hull_meV_per_atom": 0, "band_gap_eV": 0.0, "states_at_fermi_level_per_eV_per_atom": 0.34, "unenhanced_sommerfeld_coefficient_mJ_per_K2_per_mol_of_atoms": 0.81, "density_g_per_cm3": 8.68, "volume_Å3_per_atom": 9.48, "magnetic_order_without_4f_moments": "antiferromagnetic", "kind_of_order_is_decided_in_this_method": false, "net_moment_without_4f_moments_μB_per_formula_unit": 0.0, "dimensions_of_bonding": 3, "is_polar": false, "nearest_neighbours_Å": {"B–B": 1.75, "Co–B": 2.03, "Er–Co": 2.8}, "neighbours": {"Er": "12 Co (4 at 2.80 and 8 at 2.94 Å) and 12 B (4 at 2.85 and 8 at 2.86 Å)", "Co": "5 B (2 at 2.03, 1 at 2.07 and 2 at 2.09 Å), 4 Co (1 at 2.45, 1 at 2.53 and 2 at 2.54 Å) and 3 Er (1 at 2.80 and 2 at 2.94 Å)", "B": "1 B at 1.75 Å, 5 Co (2 at 2.03, 1 at 2.07 and 2 at 2.09 Å) and 3 Er (1 at 2.85 and 2 at 2.86 Å)"}, "lowest_mixture_of_other_formulas": [{"formula": "ErCo2B2", "space_group": "I4/mmm", "share_of_atoms": 0.556, "formation_energy_eV_per_atom": -0.557, "structure_is_from": "the Materials Project"}, {"formula": "CoB", "space_group": "Pnma", "share_of_atoms": 0.444, "formation_energy_eV_per_atom": -0.287, "structure_is_from": "the Materials Project"}], "energy_above_that_mixture_meV_per_atom": -15}, "structure": {"origin_choice": 2, "cell": {"a": 4.975, "c": 6.894}, "sites": [["Er", "2a", 0.75, 0.25, 0.75], ["Co", "8g", 0.25, 0.5043, 0.615], ["B", "8g", 0.25, 0.0742, 0.9098]], "relaxed_in": "r²SCAN", "before_relaxation": {"source": "a calculated one from the Materials Project", "space_group": "P4_2/nmc", "origin_choice": 2, "cell": {"a": 5.001, "c": 6.967}, "sites": [["Er", "2a", 0.75, 0.25, 0.75], ["Co", "8g", 0.25, 0.5036, 0.6119], ["B", "8g", 0.25, 0.0752, 0.9071]]}}, "notes_on_the_results": {"notes": ["Another structure of this formula, one built by analogy with a form of SmCo₄B₄, in space group P4_2/n, lies 4 meV per atom below the crystal, which counts as a tie, and its volume is about 4% larger.", "The relaxed crystal is itself among the listed phases, one from the Materials Project, and the Materials Project or the COD lists a sample in its space group.", "The magnetic order is undecided, since the lowest states are too close to rank with confidence.", "In its magnetic order, a distortion shifts atoms by up to 0.01 Å, which is averaged out in the structure that is given."]}, "run_times": {"relaxation_and_ground_state": ["The learned potential PET-OMat, first guess at the structure, which DFT may not use (18 atoms): 8 s on 4 vCPUs (AMD EPYC).", "Our DFT code, r²SCAN single point, 5 runs (18 atoms): from 16 s (256 k-points, light settings) to 57 s (256 k-points, spin-polarised, light settings) on 4 vCPUs (AMD EPYC), summing to 2.7 min.", "Our DFT code, r²SCAN single point, 11 runs (spin-polarised): from 13 s (18 atoms, 256 k-points, light settings) to 91 s (36 atoms, 256 k-points) on 16 vCPUs (AMD EPYC), summing to 6.2 min.", "Our DFT code, r²SCAN relaxation, 5 runs: from 11 s (18 atoms, 216 k-points, 7 steps) to 61 s (36 atoms, 147 k-points, spin-polarised, 5 steps) on 16 vCPUs (AMD EPYC), summing to 2.8 min.", "Our DFT code, r²SCAN single point, 7 runs (spin-polarised, light settings): from 59 s (36 atoms, 128 k-points) to 3.1 min (18 atoms, 256 k-points) on 16 vCPUs (AMD EPYC), summing to 12 min.", "Our DFT code, r²SCAN single point with band energies (36 atoms, 256 k-points, bands at 97 k-points, spin-polarised): 82 s on 16 vCPUs (AMD EPYC).", "Together these used 6.1 vCPU-hours."]}}